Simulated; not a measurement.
{"formula": "Cu2FeF9", "space_group": "P-3m1", "property": "electronic permittivity and Born charges", "method": {"name": "HSE06 perturbation theory, with the ions held, on the structure from r²SCAN+U (U = 2.5 eV on Fe), in its magnetic order", "program": "dft", "known_error": "In our tests of HSE06 on 15 magnetic insulators, beside four in which it gave no value or didn't finish, the electronic permittivity was typically 6% from the measured one, and no crystal's mean error was much over 10%, except in two compounds of Eu, whose values were 20 and 51% too high."}, "notes": ["The indices and the reflectance, at normal incidence, hold well below the gap and above the vibrations, and the polarisability is by Clausius and Mossotti's relation. A single permittivity is a mean over directions, and the single index and the reflectance follow from the mean electronic permittivity. The principal indices are listed lowest first, and the birefringence is their spread.", "Tensors have x along a and y in the plane of a and b, and a Born tensor is that of the atom at its site's listed position, with a row for each direction of the field. An element's sites are numbered in the structure's order.", "The structure's stability wasn't tested in HSE06.", "The remaining notes are on the crystal's structure and ground state.", "r²SCAN+U can choose the wrong magnetic order, or give one to a crystal that really has none."], "caution": "The crystal's structure or ground state is in some doubt; see the notes after the results.", "structure": {"cell": {"a": 5.324, "c": 6.519}, "sites": [["Cu", "2d", "1/3", "2/3", 0.3369], ["Fe", "1a", 0, 0, 0], ["F", "3f", 0.5, 0, 0.5], ["F", "6i", 0.1681, 0.8319, 0.1685]], "relaxed_in": "r²SCAN+U (U = 2.5 eV on Fe)", "starting_structure": "a calculated one, made by putting other elements into a structure from the Materials Project or the Crystallography Open Database and relaxing it with the learned potential PET-OMat"}, "values": {"electronic_permittivity": 3.72, "refractive_index": 1.93, "principal_refractive_indices": [1.923, 1.933, 1.933], "birefringence": 0.01, "reflectance_below_the_gap": 0.101, "electronic_polarisability_Å3_per_formula_unit": 18.2, "electronic_permittivity_tensor": [[3.74, 0, 0], [0, 3.74, 0], [0, 0, 3.7]], "born_charges_e": [{"site": "Cu", "mean": 3.64, "tensor": [[3.67, 0, 0], [0, 3.67, 0], [0, 0, 3.57]]}, {"site": "Fe", "mean": 4.46, "tensor": [[4.4, 0, 0], [0, 4.4, 0], [0, 0, 4.57]]}, {"site": "F1", "mean": -1.31, "tensor": [[-0.43, 0, 0], [0, -2.27, -1.27], [0, -1.16, -1.22]]}, {"site": "F2", "mean": -1.3, "tensor": [[-1.64, 0.62, -0.89], [0.62, -0.92, 0.51], [-0.93, 0.54, -1.34]]}]}, "ground_state": {"method": "r²SCAN+U", "program": "dft", "energy_above_hull_meV_per_atom": 26, "magnetic_order": "antiferromagnetic"}, "notes_on_the_results": {"notes": ["The remaining notes are on the crystal's structure and ground state.", "The crystal has moments on Cu, which has no U, and in our tests on such compounds the gap in r²SCAN+U was typically a third of HSE06's."]}, "run_times": {"this_property": ["HSE06 single point (24 atoms, 36 k-points, spin-polarised): 4.9 min on 16 vCPUs (Intel Xeon).", "HSE06 DFPT permittivity and Born charges with their ground state (24 atoms, 36 k-points, further k-points of its own for the field's response, spin-polarised): 6.8 min on 32 vCPUs (Intel Xeon).", "Together these used 5.0 vCPU-hours."]}}